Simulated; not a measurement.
{"formula": "Hf3GeO8", "space_group": "I-42m", "property": "Seebeck coefficient against doping and temperature", "of": {"carriers": "electrons"}, "method": {"name": "Boltzmann equation at a constant relaxation time, on r²SCAN's bands with spin–orbit coupling", "program": "The DFT code and BoltzTraP2 26.3.1"}, "notes": ["BoltzTraP2 interpolated the bands from 155 k-points that symmetry leaves distinct, and misses further points near the edges by about 1 meV.", "Each mass is that of one parabolic band with as many electrons and the same conductivity or Seebeck coefficient.", "The values without an axis are for grains of all orientations side by side.", "While one sign of carrier conducts, the coefficient depends on how the relaxation time changes with energy, and not on its length. The second set of values has scattering in proportion to the density of states, which in doped crystals missed measurements by more, nearly always falling short, and sometimes had the wrong sign.", "Doping only moves the Fermi level in the static crystal's bands, which is crude at 10²¹ per cm³. Phonon drag and polarons are left out, and whether the crystal can be so doped or so heated isn't calculated.", "The remaining notes are on the crystal's structure and ground state.", "The gap in r²SCAN is typically 20 to 30% too narrow, by our tests."], "caution": "Some of these results are doubtful; see the notes after them.", "values": {"net_doping_per_cm3": [1e+18, 1e+19, 1e+20, 1e+21], "seebeck_coefficient_microvolt_per_K": {"300 K": [-668, -471, -280, -124], "600 K": [-774, -576, -379, -192], "900 K": [-820, -622, -424, -229]}, "seebeck_coefficient_with_scattering_by_density_of_states_microvolt_per_K": {"300 K": [-565, -368, -184, -51], "600 K": [-688, -490, -295, -121], "900 K": [-754, -556, -359, -171]}, "seebeck_coefficient_by_axis_microvolt_per_K": {"a": {"300 K": [-674, -476, -284, -126], "600 K": [-780, -581, -384, -197], "900 K": [-825, -626, -428, -233]}, "c": {"300 K": [-657, -459, -271, -119], "600 K": [-762, -564, -367, -180], "900 K": [-809, -611, -413, -218]}}, "conductivity_over_relaxation_time_1e18_per_ohm_m_s": {"300 K": [0.019, 0.19, 1.9, 16], "600 K": [0.014, 0.14, 1.4, 12], "900 K": [0.011, 0.11, 1.0, 9.7]}, "conductivity_over_relaxation_time_by_axis_1e18_per_ohm_m_s": {"a": {"300 K": [0.019, 0.19, 1.9, 16], "600 K": [0.015, 0.15, 1.5, 13], "900 K": [0.011, 0.11, 1.1, 11]}, "c": {"300 K": [0.018, 0.18, 1.7, 14], "600 K": [0.012, 0.12, 1.2, 11], "900 K": [0.0088, 0.088, 0.87, 7.9]}}, "fermi_level_above_the_conduction_band_bottom_eV": {"300 K": [-0.13, -0.07, 0.0, 0.08], "600 K": [-0.33, -0.21, -0.09, 0.04], "900 K": [-0.56, -0.38, -0.21, -0.02]}, "conductivity_mass_in_electron_masses": {"300 K": [1.5, 1.5, 1.5, 1.8], "600 K": [2.0, 2.0, 2.1, 2.3], "900 K": [2.7, 2.7, 2.7, 2.9]}, "seebeck_mass_in_electron_masses": {"300 K": [3.9, 3.9, 4.0, 4.7], "600 K": [4.4, 4.4, 4.4, 4.5], "900 K": [4.2, 4.2, 4.2, 4.1]}, "highest_power_factor_over_relaxation_time_1e10_W_per_m_K2_s": {"300 K": 24, "600 K": 46, "900 K": 51}, "doping_at_that_power_factor_per_cm3": {"300 K": 9e+20, "600 K": 1e+21, "900 K": 1e+21}, "seebeck_coefficient_at_that_power_factor_microvolt_per_K": {"300 K": -130, "600 K": -192, "900 K": -229}, "gap_of_these_bands_eV": 5.18}, "structure": {"cell": {"a": 4.984, "c": 10.442}, "sites": [["Hf", "2a", 0, 0, 0], ["Hf", "4d", 0, 0.5, 0.25], ["Ge", "2b", 0, 0, 0.5], ["O", "8i", 0.1966, 0.1966, 0.1599], ["O", "8i", 0.2148, 0.2148, 0.4113]], "relaxed_in": "r²SCAN", "starting_structure": "a calculated one from the Materials Project"}, "ground_state": {"method": "r²SCAN", "program": "dft", "energy_above_hull_meV_per_atom": 12, "magnetic_order": "none"}, "notes_on_the_results": {"notes": ["The bands have a gap of 5.18 eV, against a gap of 5.22 eV without spin–orbit coupling.", "Within 0.3 eV of their bottom, the conduction bands have minima at a point near k = (0.52, 0, 0) (4 valleys, with one spin), at the zone-boundary point k = (0.5, 0.5, 0) (2 valleys, 0.02 eV higher), at the zone-boundary point k = (0.5, 0.5, 0.5) (2 valleys, 0.10 eV higher), at a point near k = (0.31, 0.31, 1) (4 valleys, with one spin, 0.11 eV higher) and further off at other points. Here k is in the reciprocal axes of the conventional cell. Valleys with a barrier of under 15 meV between them count as one. Where the coupling parts the spins, a valley that is named for a point may lie beside it.", "The highest power factor is sought among the dopings of 10¹⁷ to 10²¹ per cm³ that give the coefficient the carriers' own sign, and leave the Fermi level within 0.5 eV of the gap. At 600 and 900 K it is still rising at one of those limits."], "on_the_method": {"known_error": "In our only tests with gaps over 1 eV in r²SCAN, on three oxides and TiCoSb, whose gaps reach 2.2 eV, it fell short of all 14 measured coefficients, typically by a third."}}, "run_times": {"this_property": ["r²SCAN+SOC single point with band energies, 2 runs (12 atoms, 75 k-points): 16 s (bands at 38 k-points) and 39 s (bands at 153 k-points) on 16 vCPUs (AMD EPYC).", "BoltzTraP2, band interpolation and Boltzmann transport (12 atoms, 22 bands, 155 irreducible k-points): 16 s on 4 vCPUs (AMD EPYC).", "BoltzTraP2, band interpolation and search for valleys (12 atoms, 22 bands, 155 irreducible k-points): 4 s on 4 vCPUs (AMD EPYC).", "Together these used 16 vCPU-minutes."]}}